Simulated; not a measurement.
{"formula": "Y2Ti2Si2C", "space_group": "I4/mmm", "property": "optical response and colour of a metal", "method": {"name": "r²SCAN", "program": "dft", "known_error": "In our tests on 21 metals, its reflectance near 633 nm missed the measured one by 4 percentage points in the median, but by 19 to 28 in copper, TiN and AuAl₂, and in an earlier test by 38 in VN."}, "notes": ["The spectrum is that of independent particles, without local fields or spin–orbit coupling. The free electrons' damping isn't calculated, but taken as 0.1 eV. The transitions between bands are smeared by 0.1 eV, and their lifetimes, which would smooth peaks and dips, are left out.", "A reflectance is a flat surface's at normal incidence, and the colour is that of its mirror reflection in daylight. They and ε are means over polarisations. The film is free-standing and has that mean ε, and the sunlight is AM1.5G. The sphere is far smaller than the wavelength, and a value for a range is a mean over photon energy.", "These are the figures of the magnetic order that is given, and can change much with that order. The plasma energy and colour can be far off if the moments are false.", "The lowest plasmon is taken as the first energy at which ε₁ rises through zero with an ε₂ under 2, or under 5 if that zero is sharp. The strongest peak of energy loss can lie far higher. Over 8 eV ε₁ often grazes zero, so the plasmon can be many eV wide, and another zero could have counted. Its energy hasn't been tested against measurement.", "The remaining notes are on the crystal's structure and ground state.", "r²SCAN can give a metal moments that are too large, or that the real one lacks, and can choose the wrong order."], "structure": {"cell": {"a": 4.147, "c": 14.948}, "sites": [["Y", "4e", 0, 0, 0.1676], ["Ti", "4c", 0, 0.5, 0], ["Si", "4e", 0, 0, 0.3761], ["C", "2a", 0, 0, 0]], "relaxed_in": "r²SCAN", "starting_structure": "a calculated one from the Alexandria database"}, "values": {"unscreened_plasma_energy_of_free_electrons_eV": 2.24, "least_unscreened_plasma_energy_over_polarisations_eV": 2.14, "polarisation_of_plasmon_and_onset": "along c", "lowest_plasmon_eV": 16.26, "interband_onset_eV": null, "reflectance_percent": {"450 nm": 49, "550 nm": 50, "633 nm": 49, "650 nm": 50}, "permittivity_at_633_nm": {"ε1": 6.6, "ε2": 20}, "interband_ε2": {"0.5 eV": 24, "0.75 eV": 20, "1 eV": 18, "1.25 eV": 22, "1.5 eV": 21, "2 eV": 20, "3 eV": 12, "5 eV": 8.1}, "colour_CIELAB": {"L*": 76, "a*": 1, "b*": 0, "C*": 1}, "sunlight_absorbed_by_an_opaque_piece_percent": 51, "daylight_through_a_10_nm_film_percent": 24, "width_of_hyperbolic_range_eV": 0.0, "absorption_of_a_small_sphere_in_water_um2_per_um3": {"400 to 700 nm": 14, "700 to 1350 nm": 4.4}, "mean_interband_ε2_from_800_to_2500_nm": 21}, "ground_state": {"method": "r²SCAN", "program": "dft", "energy_above_hull_meV_per_atom": 5, "magnetic_order": "ferromagnetic"}, "notes_on_the_results": {"notes": ["The free electrons' plasma energy is 2.24 eV (2.1 across c and 2.4 along c). The plasmon is given for light polarised along c, where the crystal conducts best. That polarisation's ε₁ first rises through zero at 0.54 eV, but with an ε₂ of 28 that is too damped to count as a plasmon. The lowest zero that is sharp, or has little loss, is the plasmon at 16.26 eV.", "Up to 8 eV, the mean ε₂ of the transitions between bands has local peaks of 23 at 1.3 eV and 9.1 at 6.4 eV. For light polarised along c, the ε₂ of the transitions between bands is already over 1 at 0.3 eV, the lowest energy that is looked at, so no onset is given. A clear window, in which it stays under 1 just above the plasmon, is looked for only where the plasmon lies under 5 eV.", "At 633 nm, depending on the polarisation, it reflects 50% across c and 48% along c, a contrast of 3 points by the unrounded values.", "The absorption of a small sphere of it in water has no strong, clear peak between 0.5 and 5 eV, but rises to 52 μm² per μm³ by 5 eV. The sphere's plasmon needs ε₁ near −3.5 and a small ε₂.", "From 3.96 eV to 4.64 eV, ε₁ is negative for one polarisation and positive for another, and that is the widest of several such stretches. But to count as hyperbolic it has to be larger in size than ε₂ in both, and no such range is 0.05 eV wide. Within that stretch it comes nearest at 4.20 eV, where ε is −2.3 + 9.2i across c and 2.2 + 6.9i along c."]}, "run_times": {"this_property": ["r²SCAN single point with independent-particle optics (7 atoms, 1,152 k-points, 288-point k-mesh for the optics, 90 bands, k·p interpolation between the k-points, spin-polarised): 19 s on 16 vCPUs (AMD EPYC)."]}}